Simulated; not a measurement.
{"material": "amorphous Ge₃₀Si₂₈Se₄₂", "nominal_atomic_percent": {"Ge": 30.0, "Se": 42.0, "Si": 28.0}, "how_its_cells_were_made": "A learned potential (a NEP) cooled 6 melts of about 100 atoms (starting temperature 1200 K) at 0.7 K/ps, under 0.3 GPa, and another, PET-MAD, annealed them. VASP, in r²SCAN+rVV10 without spin, then relaxed each glass's atoms and volume at 0 K. The melts were cooled under a load, which was chosen to bring six trial glasses near their measured densities. So fast a quench leaves more disorder than a real glass has, and the composition may really crystallise or unmix.", "cell": "Number 5 of 6. One cell's values scatter about the glass's.", "atoms_in_the_cell": {"Ge": 30, "Se": 42, "Si": 28}, "structure": {"method": "A learned potential's quench, last relaxed in r²SCAN+rVV10 by our DFT code.", "cubic_cell_side_angstrom": 13.713, "positions_angstrom": {"Ge": [[3.97, 10.43, 9.29], [10.87, 8.19, 11.85], [6.67, 11.9, 11.02], [2.13, 12.12, 8.36], [1.1, 3.97, 1.05], [12.96, 5.69, 1.0], [4.36, 11.12, 11.69], [2.23, 5.61, 2.57], [12.45, 6.33, 12.38], [12.57, 5.99, 4.84], [8.01, 7.15, 2.97], [1.14, 8.73, 6.38], [10.36, 11.43, 11.26], [6.03, 9.1, 8.7], [9.64, 12.06, 7.73], [5.98, 8.5, 6.28], [7.86, 10.73, 9.1], [2.67, 12.93, 12.01], [4.18, 6.89, 3.19], [1.21, 5.08, 4.79], [3.43, 9.3, 13.1], [13.66, 8.1, 4.2], [9.89, 9.3, 9.79], [12.24, 9.53, 8.91], [6.28, 6.84, 10.21], [1.83, 9.54, 1.33], [0.41, 12.25, 6.44], [2.91, 9.99, 5.11], [0.73, 7.42, 1.97], [7.72, 2.87, 7.54]], "Se": [[13.5, 1.82, 9.39], [1.13, 6.5, 12.04], [8.77, 12.67, 3.41], [2.28, 13.03, 0.67], [6.16, 12.1, 6.3], [12.29, 10.16, 12.69], [9.09, 1.95, 1.29], [2.65, 8.41, 9.26], [12.19, 9.84, 3.46], [12.31, 10.7, 6.77], [7.1, 8.49, 12.22], [5.57, 10.35, 2.78], [8.95, 6.81, 9.61], [2.13, 4.33, 9.36], [5.55, 4.7, 6.05], [2.82, 13.69, 4.14], [2.44, 6.47, 6.45], [11.91, 4.58, 10.87], [0.7, 12.25, 10.54], [6.01, 4.24, 1.53], [2.97, 0.64, 7.75], [6.23, 13.34, 0.66], [12.73, 7.22, 8.36], [8.2, 1.6, 11.61], [9.42, 8.5, 1.53], [8.88, 5.17, 12.93], [9.97, 8.39, 5.98], [2.16, 3.12, 5.77], [4.56, 5.9, 12.03], [9.02, 3.83, 4.76], [8.76, 0.61, 6.8], [6.26, 1.36, 3.94], [12.98, 1.34, 12.94], [5.93, 3.41, 9.23], [4.71, 2.22, 12.41], [12.48, 12.55, 1.72], [9.82, 3.29, 8.71], [9.68, 12.4, 13.38], [11.85, 2.66, 3.11], [10.85, 13.11, 9.64], [13.07, 0.59, 5.82], [5.68, 13.52, 9.54]], "Si": [[2.07, 2.01, 9.32], [9.44, 5.35, 7.9], [9.0, 7.47, 13.28], [11.66, 4.95, 2.86], [7.81, 5.2, 6.13], [8.26, 4.1, 1.21], [1.59, 11.78, 4.4], [9.34, 5.16, 2.94], [0.26, 0.4, 1.03], [7.56, 0.55, 2.25], [0.31, 2.21, 2.53], [7.94, 7.45, 5.38], [7.47, 13.5, 5.08], [6.0, 6.54, 1.75], [11.18, 6.54, 6.78], [5.22, 7.53, 13.38], [5.24, 10.41, 5.06], [3.54, 9.18, 2.97], [4.57, 6.68, 5.51], [0.04, 9.99, 10.88], [7.74, 13.31, 12.64], [6.14, 1.74, 10.68], [1.13, 1.47, 4.59], [1.85, 8.57, 11.39], [0.27, 3.71, 10.62], [1.07, 2.76, 12.62], [0.23, 11.03, 2.59], [2.75, 1.55, 11.5]]}}, "density": {"method": "The volume that VASP's r²SCAN+rVV10 gave after the learned potential's quench.", "known_error": "It was about 4% under the measured density in 32 chalcogenide glasses and films.", "g_per_cm3": 4.05}, "thermal_conductivity": {"method": "Calculated by the harmonic theory of Allen and Feldman, in r²SCAN+rVV10 without spin, by our plane-wave PAW DFT code. That relaxed the cell's atoms again at its volume, to 0.003 eV/Å, and found its force constants by perturbation theory, at 300 eV and Γ. They were interpolated to 4×4×4 wavevectors, with the long-ranged forces of the Born charges. A mode's diffusivity sums its couplings to the others by the heat flux, and we gave that sum's delta function a Gaussian's standard deviation of 0.53 meV, which is four spacings of the lower half of the modes. The modes have Bose–Einstein statistics, and the structure is frozen at every temperature. Anharmonicity, the long free paths of sound waves, any electrons' heat and a film's interfaces are left out.", "known_error": "It usually reads low, and it failed its check on changes. For about 35 chalcogenide glasses and films at room temperature, it gave a median of about 0.75 of the measured value, and 0.6 to 1.15 for eight in ten. Most bulk selenides read about 0.7, as did Ge₂Sb₂Te₅, the best-measured film, while one laboratory's films and two Te-rich glasses mostly read high. It followed the changes among bulk Ge–Ga–Se glasses, but among like tellurides it did worse than assuming none. Other temperatures are unchecked, and many such glasses soften or crystallise below 600 K.", "at_300_k_w_per_m_k": 0.226, "along_x_y_and_z_at_300_k_w_per_m_k": [0.222, 0.215, 0.242], "by_temperature_w_per_m_k": {"100 K": 0.192, "150 K": 0.211, "200 K": 0.219, "250 K": 0.224, "300 K": 0.226, "400 K": 0.229, "500 K": 0.231, "600 K": 0.232}}, "dielectric_response": {"method": "Perturbation theory in r²SCAN+rVV10 by our DFT code, on one shifted k-point, with the ions' part from the harmonic modes at Γ. One soft mode can dominate that part in a cell.", "known_error": "These weren't checked against measurements, and defect levels in a quenched cell's gap can inflate them. In 99 chalcogenide cells the electronic constant was a median 6% above that of a method in VASP, and the static one 9%. In this cell, the program warned that the k-points may be too few for this response.", "electronic_dielectric_constant": 10.9, "static_dielectric_constant": 14.6, "mean_born_charges_e": {"Ge": 0.81, "Se": -1.63, "Si": 1.58}}, "run_times": ["r²SCAN+rVV10 relaxation, perturbation theory with a field and Allen–Feldman sums in our DFT code (100 atoms): 731 s on 16 vCPUs (AMD EPYC)."]}